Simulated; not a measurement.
{"material": "amorphous Si₇₅Zr₁₆Mg₉ oxide", "family": "silicate glasses and oxynitrides", "design": {"base": "Si", "second": "Mg", "second_percent": 9, "third": "Zr", "third_percent": 16, "fourth": null, "fourth_percent": 0, "nitrogen": 0}, "nominal_atomic_percent": {"Mg": 3.09, "O": 65.64, "Si": 25.77, "Zr": 5.5}, "method": "One cell of this glass, which learned potentials quenched from the melt and DFT then relaxed. One cell's values scatter about the glass's. Springs kept the hot anions from pairing. So fast a quench leaves more disorder than a real glass has, and the composition may really crystallise or unmix. VASP then calculated the cells in r²SCAN+rVV10 at one k-point, without spin. A cell counts as relaxed if no force is over 0.15 eV/Å. A learned potential proposes how the ions follow a strain or a field, and directions in which it slides are pinned. That can leave one cell's modulus a fifth too high. The moduli are Voigt's averages, an upper bound. Neighbours are counted within 1.32 times the cation's usual distance to its three nearest anions, and their means are over the cations. The mean bond length averages each kind of bond's median. The formation energy is from the elements' crystals and molecules, whose runs had their own cutoff and k-meshes, with no correction. The electrons' responses are plain r²SCAN's. The spectrum is of independent electrons on a finer mesh, with the empty bands raised by HSE06's shift. Tauc's line is fitted where α is 30,000 to 200,000 per cm, and no gap is given where it ends well below the cells' lowest transitions. The index is at 633 nm, from ε∞ in a finite field, with that spectrum's dispersion.", "check_against_measurements": {"summary": "Against measurements on dense films and bulk glasses of oxides and oxynitrides, this method's mean error, and its root-mean-square error in a change, were: density 1% low and 5% (45 cases); Young's modulus 18% low and 21% (29 cases); index 1% high and 3% (34 cases); dielectric constant κ 3% low and 37% (76 cases); Tauc gap 13% low and 23% (31 cases, and 1 with no value). Over amorphous materials of all sorts, they were 1% high and 2% for 50 bond lengths, and 1% high and 13% for 53 coordination numbers. No formation energy or thermal conductivity was compared.", "properties": {"density": {"bar": "met", "least_change_taken_as_resolved": "12%"}, "Young's modulus": {"bar": "missed, with an error in a change of 21% (23% among films), against a bar of 11% and 64% for predicting no change", "least_change_taken_as_resolved": "26%"}, "refractive index": {"bar": "missed, with an error in a change of 4.1% among films, against a bar of 3.5% and 19% for predicting no change", "least_change_taken_as_resolved": "7%"}, "dielectric constant κ": {"bar": "missed, with an error in a change of 37% (45% among films), against a bar of 15% and 90% for predicting no change", "least_change_taken_as_resolved": "57%"}, "Tauc gap": {"bar": "missed, with an error in a change of 23%, against a bar of 9% and 39% for predicting no change", "least_change_taken_as_resolved": "26%"}, "mean bond length": {"bar": "missed, with an error in a change of 2.7% among films, against a bar of 2% and 22% for predicting no change", "least_change_taken_as_resolved": "4%"}, "mean coordination number": {"bar": "missed, with an error in a change of 13% (15% among films), against a bar of 10% and 69% for predicting no change", "least_change_taken_as_resolved": "17%"}}}, "atoms_in_the_cell": {"Mg": 3, "O": 65, "Si": 26, "Zr": 5}, "density_g_per_cm3": 2.629, "youngs_modulus_gpa": 71.603, "mean_coordination": 4.324, "mean_bond_length_angstrom": 1.749, "formation_energy_ev_per_atom": -3.063, "static_dielectric_constant": 5.594, "refractive_index": 1.559, "tauc_gap_ev": 5.567, "bulk_modulus_gpa": 42.245, "shear_modulus_gpa": 29.405, "electronic_dielectric_constant": 2.394, "hse06_gap_between_levels_at_gamma_ev": 5.371, "failures": [], "structure_from_the_learned_potential": {"cubic_cell_side_angstrom": 11.349, "positions_angstrom": {"Mg": [[9.354, 11.151, 9.713], [0.018, 10.29, 8.098], [3.479, 0.616, 4.329]], "O": [[8.579, 7.036, 3.134], [3.151, 10.026, 5.094], [7.735, 0.651, 5.337], [4.411, 10.031, 2.911], [5.89, 3.392, 8.951], [6.113, 4.844, 6.771], [8.539, 9.052, 6.24], [10.782, 0.808, 7.608], [1.402, 6.824, 1.375], [11.011, 5.737, 3.307], [11.275, 3.701, 7.607], [10.777, 8.195, 2.436], [11.306, 10.876, 10.017], [9.221, 7.008, 7.747], [1.427, 5.916, 7.909], [5.915, 10.864, 0.908], [10.58, 5.43, 9.335], [6.787, 11.014, 3.255], [7.505, 2.578, 6.946], [2.289, 8.182, 6.863], [1.358, 0.418, 3.893], [3.499, 1.722, 2.799], [2.961, 7.554, 9.329], [8.219, 6.301, 10.093], [9.649, 5.538, 0.862], [10.123, 2.817, 0.548], [3.694, 3.011, 10.582], [4.925, 9.228, 10.143], [1.998, 8.847, 2.956], [9.07, 9.994, 3.977], [10.379, 2.049, 5.378], [9.172, 1.074, 3.23], [2.624, 1.485, 5.956], [6.569, 8.579, 2.179], [1.593, 3.515, 1.006], [4.32, 9.849, 7.437], [7.434, 10.734, 10.108], [9.598, 9.539, 8.558], [7.105, 6.21, 1.068], [5.544, 1.181, 10.363], [3.758, 6.02, 2.332], [10.936, 10.185, 5.836], [5.184, 1.579, 5.917], [9.136, 1.977, 9.521], [10.344, 7.773, 4.901], [4.001, 1.641, 8.337], [9.303, 3.69, 3.271], [3.743, 3.691, 6.824], [7.113, 8.45, 8.269], [2.429, 9.934, 10.212], [6.652, 0.228, 7.669], [3.985, 6.241, 7.311], [0.734, 9.324, 0.65], [1.426, 4.007, 9.748], [7.855, 1.371, 0.365], [1.615, 0.437, 0.588], [3.072, 5.406, 11.242], [0.117, 2.561, 3.052], [1.722, 10.689, 7.177], [4.056, 7.754, 4.259], [3.518, 7.956, 0.493], [6.13, 6.353, 3.474], [7.883, 3.927, 11.075], [8.372, 4.505, 8.169], [4.273, 5.237, 4.849]], "Si": [[2.96, 6.531, 1.025], [10.007, 2.359, 3.785], [6.902, 3.885, 7.79], [2.906, 9.688, 6.73], [6.707, 0.375, 11.155], [10.17, 7.077, 3.441], [0.549, 4.774, 8.645], [9.106, 5.853, 8.839], [8.22, 5.474, 0.155], [8.204, 11.346, 3.923], [3.838, 2.089, 6.795], [4.551, 6.319, 3.695], [4.531, 5.032, 6.419], [5.935, 10.057, 2.283], [8.798, 2.561, 11.067], [2.425, 3.941, 11.02], [9.775, 9.244, 5.225], [1.15, 10.55, 11.031], [3.454, 8.694, 10.383], [8.635, 8.532, 7.762], [6.707, 1.184, 6.431], [2.655, 6.965, 7.871], [4.772, 2.347, 9.592], [0.901, 8.31, 1.857], [3.362, 9.096, 3.747], [7.144, 7.068, 2.443]], "Zr": [[5.963, 9.947, 8.651], [0.671, 0.569, 5.704], [10.782, 4.278, 1.91], [9.805, 2.414, 7.536], [1.752, 1.642, 2.133]]}}, "structure_relaxed_by_dft": {"cubic_cell_side_angstrom": 11.324, "positions_angstrom": {"Mg": [[9.334, 11.141, 9.661], [0.008, 10.275, 8.041], [3.456, 0.593, 4.303]], "O": [[8.548, 6.98, 3.21], [3.132, 9.986, 5.083], [7.773, 0.631, 5.389], [4.377, 9.941, 2.894], [5.879, 3.349, 8.94], [6.086, 4.838, 6.764], [8.521, 9.023, 6.161], [10.743, 0.834, 7.573], [1.372, 6.777, 1.343], [11.021, 5.71, 3.326], [11.264, 3.706, 7.548], [10.701, 8.134, 2.378], [11.281, 10.847, 9.962], [9.189, 7.008, 7.71], [1.436, 5.923, 7.931], [5.968, 10.864, 0.988], [10.555, 5.42, 9.306], [6.736, 10.917, 3.382], [7.501, 2.595, 6.939], [2.245, 8.212, 6.899], [1.337, 0.423, 3.879], [3.488, 1.695, 2.778], [3.056, 7.522, 9.309], [8.213, 6.337, 10.081], [9.671, 5.575, 0.845], [10.14, 2.841, 0.51], [3.684, 2.968, 10.562], [4.947, 9.254, 10.203], [1.939, 8.807, 2.948], [9.141, 10.039, 3.942], [10.322, 2.08, 5.33], [9.042, 1.145, 3.201], [2.638, 1.49, 5.918], [6.574, 8.537, 2.2], [1.6, 3.508, 1.002], [4.314, 9.857, 7.436], [7.446, 10.694, 10.125], [9.55, 9.548, 8.486], [7.109, 6.183, 1.099], [5.535, 1.131, 10.357], [3.712, 5.942, 2.314], [10.939, 10.172, 5.863], [5.205, 1.582, 5.93], [9.11, 1.992, 9.479], [10.397, 7.79, 4.869], [3.995, 1.582, 8.326], [9.282, 3.743, 3.19], [3.736, 3.671, 6.875], [7.064, 8.456, 8.202], [2.422, 9.88, 10.169], [6.673, 0.265, 7.719], [3.961, 6.259, 7.222], [0.718, 9.282, 0.619], [1.406, 3.961, 9.713], [7.857, 1.402, 0.368], [1.615, 0.416, 0.57], [3.058, 5.383, 11.177], [0.089, 2.552, 3.012], [1.729, 10.732, 7.166], [3.964, 7.669, 4.256], [3.503, 7.924, 0.512], [6.077, 6.314, 3.479], [7.891, 3.95, 11.038], [8.34, 4.517, 8.172], [4.236, 5.136, 4.82]], "Si": [[2.938, 6.487, 1.005], [9.942, 2.397, 3.738], [6.88, 3.889, 7.788], [2.892, 9.701, 6.733], [6.723, 0.371, 11.167], [10.153, 7.038, 3.447], [0.547, 4.761, 8.614], [9.084, 5.868, 8.82], [8.227, 5.492, 0.159], [8.182, 0.008, 3.942], [3.842, 2.068, 6.792], [4.496, 6.245, 3.684], [4.503, 5.003, 6.399], [5.924, 10.004, 2.328], [8.798, 2.58, 11.022], [2.42, 3.91, 10.972], [9.795, 9.247, 5.195], [1.145, 10.509, 10.979], [3.481, 8.671, 10.377], [8.591, 8.53, 7.697], [6.723, 1.186, 6.452], [2.661, 6.97, 7.858], [4.767, 2.297, 9.578], [0.861, 8.267, 1.826], [3.31, 9.033, 3.742], [7.127, 7.024, 2.482]], "Zr": [[5.945, 9.955, 8.67], [0.667, 0.609, 5.696], [10.811, 4.301, 1.866], [9.767, 2.444, 7.492], [1.735, 1.624, 2.117]]}}, "run_times": ["melt and quench on the learned potential PET-MAD-S 1.6 (with VASP's single points, to correct its pressure), 6 runs (99 to 102 atoms): 4,796 to 5,144 s each on 4 vCPUs (AMD EPYC).", "r²SCAN+rVV10 relaxation in VASP, 6 runs (99 to 102 atoms): 381 to 675 s each on 16 vCPUs (AMD EPYC).", "r²SCAN response to a field in VASP, 4 runs (99 to 102 atoms): 1,205 to 3,153 s each on 16 vCPUs (AMD EPYC, Intel Xeon).", "r²SCAN response to a field in VASP (again, by damped steps, as the Born charges had missed their sum rule) (102 atoms): 2,715 s on 16 vCPUs (AMD EPYC).", "r²SCAN+rVV10 force constants in VASP, 4 runs (99 to 102 atoms): 514 to 937 s each on 16 vCPUs (AMD EPYC).", "r²SCAN+rVV10 elastic constants in VASP, 6 runs (99 to 102 atoms): 936 to 3,463 s each on 16 vCPUs (AMD EPYC).", "HSE06 levels in VASP, 4 runs (99 to 102 atoms): 159 to 243 s each on 16 vCPUs (AMD EPYC).", "r²SCAN optical spectrum in VASP, 4 runs (99 to 102 atoms): 601 to 1,092 s each on 16 vCPUs (AMD EPYC)."]}